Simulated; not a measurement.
{"formula": "CuPaBO5", "space_group": "C2/c", "property": "relaxed structure and formation energy", "method": {"name": "r²SCAN", "program": "dft", "known_error": "On compounds of Pa to Cm in our tests, with or without rVV10, it missed over 50 measured formation enthalpies by 0.07 to 0.08 eV per atom and 147 volumes by 2.2% on average. Its competing phases and elements may have used any of our builds. Put on one zero, their energies agreed within 0.13 meV per atom in nine of ten, but about one magnetic run in fifty ended in another state."}, "notes": ["A learned potential took the relaxation's first steps, and DFT finished it. No distortion of lower symmetry was looked for, except any that an order of spins or orbitals brings, so the crystal may be unstable against one.", "The values with spin–orbit coupling rest on a further run, with no atom moved and the spins started along c. All the others leave it out. With Pa to Cm we haven't tested the coupling's effect on the formation energy against measurement, and it can differ much between functionals and between programs.", "The hull is built from a list of measured and predicted phases of these elements, in the same method. Most of those were relaxed by a learned potential and then loosely by DFT, which in a few left the potential's cell as it was.", "In our tests the cohesive energies of 22 transition metals missed by 0.4 eV per atom on average, and a compound carries its elements' errors in proportion.", "In our tests the cohesive energies of Th to Cm missed by up to 1 eV per atom.", "A label such as O1 counts that element's sites, in the structure's order.", "Our list of phases has no other structure of this formula, so none was compared.", "Few compounds of Pa have been made, so a missing competing phase is likelier than usual.", "r²SCAN binds monovalent Cu in oxides too weakly against divalent Cu and the metal, by about 0.1 eV for each Cu atom in our test against measurement. So it makes Cu₂O unstable against CuO and Cu, though the real one is stable.", "Protactinium has no stable isotope, so this crystal is radioactive.", "Its gap is called direct or indirect in the zone of the magnetic cell, which is twice as large as the crystal's primitive cell and folds its bands.", "r²SCAN can choose the wrong magnetic order, or give one to a crystal that really has none."], "caution": "Some of these results are doubtful; see the notes after them.", "values": {"formation_energy_eV_per_atom": -2.635, "energy_above_hull_meV_per_atom": 60, "cohesive_energy_eV_per_atom": 6.47, "band_gap_eV": 1.5, "gap_is_direct": false, "least_direct_gap_eV": 1.54, "density_g_per_cm3": 7.36, "volume_Å3_per_atom": 10.87, "magnetic_order": "antiferromagnetic", "kind_of_order_is_decided_in_this_method": true, "net_moment_μB_per_formula_unit": 0.0, "formation_energy_with_spin_orbit_eV_per_atom": -2.648, "band_gap_with_spin_orbit_eV": 1.49, "dimensions_of_bonding": 3, "is_polar": false, "nearest_neighbours_Å": {"B–O": 1.48, "Cu–O": 1.93, "Pa–O": 2.06}, "neighbours": {"Cu": "4 O (2 at 1.93 and 2 at 1.97 Å) [CuO₄ square]", "Pa": "7 O at 2.06 to 2.41 Å", "B": "4 O at 1.48 Å", "O1": "2 Cu at 1.93 Å and 1 Pa at 2.06 Å", "O2": "1 B at 1.48 Å and 2 Pa at 2.25 and 2.41 Å", "O3": "1 B at 1.48 Å, 1 Cu at 1.97 Å (B–O–Cu 106°) and 1 Pa at 2.24 Å"}, "shortest_distances_of_other_pairs_Å": {"Cu–Cu": 3.21, "Cu–Pa": 3.52, "Pa–Pa": 3.87}, "lowest_mixture_of_other_formulas": [{"formula": "Pa2O5", "space_group": "R-3m", "share_of_atoms": 0.438, "formation_energy_eV_per_atom": -3.848, "structure_is_from": "our own calculations"}, {"formula": "CuB2O4", "space_group": "I-42d", "share_of_atoms": 0.438, "formation_energy_eV_per_atom": -2.092, "structure_is_from": "the Materials Project"}, {"formula": "CuO", "space_group": "C2/c", "share_of_atoms": 0.125, "formation_energy_eV_per_atom": -0.771, "structure_is_from": "the Materials Project"}], "energy_above_that_mixture_meV_per_atom": 60}, "structure": {"cell": {"a": 6.5, "b": 8.408, "c": 6.423, "beta": 97.49}, "sites": [["Cu", "4a", 0, 0, 0], ["Pa", "4e", 0, 0.3721, 0.25], ["B", "4e", 0, 0.7327, 0.25], ["O", "4e", 0, 0.1269, 0.25], ["O", "8f", 0.0824, 0.3768, 0.9206], ["O", "8f", 0.1573, 0.1622, 0.6749]], "relaxed_in": "r²SCAN", "before_relaxation": {"source": "a calculated one from the Alexandria database", "space_group": "C2/c", "cell": {"a": 6.573, "b": 8.482, "c": 6.477, "beta": 96.87}, "sites": [["Cu", "4a", 0, 0, 0], ["Pa", "4e", 0, 0.3739, 0.25], ["B", "4e", 0, 0.7348, 0.25], ["O", "4e", 0, 0.129, 0.25], ["O", "8f", 0.0759, 0.3749, 0.9209], ["O", "8f", 0.1598, 0.1599, 0.6794]]}}, "notes_on_the_results": {"notes": ["Through its 4 O, Cu shares corners with 2 Cu (Cu–O–Cu 113°), 4 Pa and 2 B. Through its 7 O, Pa shares edges with 2 Pa and 1 B, and corners with 4 Cu and 4 B. Through its 4 O, B shares an edge with 1 Pa, and corners with 2 Cu and 4 Pa.", "The formation energy is relative to fcc Cu, tetragonal Pa, α-rhombohedral B and O₂ molecules.", "Without a U, the gap in r²SCAN of a compound with moments on an open d shell can be several times too narrow."]}, "run_times": {"relaxation_and_ground_state": ["The learned potential PET-MAD, first guess at the structure, which DFT may not use (16 atoms): 10 s on 4 vCPUs (Intel Xeon).", "r²SCAN single point, 11 runs: from 8 s (16 atoms, 32 k-points, light settings) to 44 s (32 atoms, 21 k-points, spin-polarised, light settings) on 4 vCPUs (Intel Xeon), summing to 4.3 min.", "r²SCAN single point, 5 runs (spin-polarised): from 18 s (32 atoms, 24 k-points, light settings) to 33 s (16 atoms, 245 k-points) on 16 vCPUs (Intel Xeon), summing to 2.0 min.", "r²SCAN relaxation (16 atoms, 60 k-points, spin-polarised, 7 steps): 16 s on 16 vCPUs (Intel Xeon).", "r²SCAN single point with band energies, 4 runs (32 atoms, spin-polarised): from 11 s (16 k-points, bands at 13 k-points) to 74 s (120 k-points, bands at 34 k-points) on 16 vCPUs (Intel Xeon), summing to 3.5 min.", "r²SCAN+SOC single point with band energies (32 atoms, 16 k-points, bands at 13 k-points): 49 s on 16 vCPUs (Intel Xeon).", "Together these used 2.1 vCPU-hours."]}}